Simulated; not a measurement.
{"formula": "Ag2In2SeS3", "space_group": "C2", "property": "point defect", "of": {"defect": "Ni on In's site"}, "method": {"name": "HSE06 supercell at one k-point, with the atoms held where r²SCAN+rVV10 left them after a search in PBEsol, and corrected for its size", "program": "VASP 6.6.1, with our DFT code for the band gap and the permittivities, and pydefect 0.10.1 for the correction", "known_error": "Twelve levels of V to Ni in five semiconductors, none an oxide or halide, lay 0.2 eV too near the valence band on average and up to 0.75."}, "notes": ["Charges from +3 to −3 were calculated, in a supercell of 48 atoms whose images lie 10.9 Å apart. There, at one mean-value k-point, away from Γ, VASP relaxed 33 defect structures with PBEsol, and then, with r²SCAN+rVV10, the best at each charge that the defect held. A relaxation stops, often at its first step in the second functional, once it is predicted to gain under 4 meV more in the first or 8 meV in the second, and that gain is counted. One that runs out of steps may have up to 50 meV left. The size correction (after Kumagai and Oba) uses a static permittivity of 9.8 to 10.5 by axis.", "Where Ni has a partly filled d or f shell, its levels are less sure, since its structures and spins come from semilocal functionals, and a hybrid too can misplace such a shell.", "Only the nearest neighbours are listed, so longer bonds may be left out.", "The remaining notes are on the crystal's structure and ground state.", "r²SCAN+rVV10 puts Cu's and Ag's filled d levels too high, so such a compound's gap is typically 0.6 to 1.1 eV too narrow, and can close."], "values": {"host_band_gap_eV": 1.34, "stable_charges": [0, -1], "transition_levels": [{"charges": "0/-1", "above_valence_band_eV": 0.29, "below_conduction_band_eV": 1.05}]}, "structure": {"cell": {"a": 12.827, "b": 5.879, "c": 5.974, "beta": 117.4}, "sites": [["Ag", "4c", 0.1346, 0, 0.8647], ["In", "4c", 0.1251, 0.4866, 0.377], ["Se", "2a", 0, 0.7459, 0], ["S", "2b", 0, 0.2502, 0.5], ["S", "4c", 0.2479, 0.2338, 0.2631]], "relaxed_in": "r²SCAN+rVV10", "starting_structure": "a calculated one from the Open Quantum Materials Database"}, "ground_state": {"method": "r²SCAN+rVV10", "program": "our DFT code", "energy_above_hull_meV_per_atom": 7, "magnetic_order": "none"}, "notes_on_the_results": {"notes": ["VASP then ran HSE06 on three of the defect's structures and on the perfect cell, with the atoms held. Those are the states that were stable in r²SCAN or might become so, with any other spin that lay lowest in PBEsol but that neither of the two could hold, and the hybrid hasn't tested any other charge. The valence-band top is the perfect cell's highest level, moved by r²SCAN's step from its k-point to the true top, and the gap of 1.3 eV is HSE06's by our DFT code.", "As the Fermi level rises through the gap, the defect's charge goes from 0 to −1. (0/−1) lies 0.29 eV above the valence-band top and 1.05 eV below the conduction-band bottom. No positive state was found to be stable in the gap.", "Counting from the valence-band top, the study from r²SCAN+rVV10's energies, in the same gap, has (0/−1) at 0.82 eV.", "At a charge of −1, with two unpaired electrons and 84% of the atoms' spin on one Ni, it has 3 S at 2.25 Å and 1 Se at 2.38 Å, where In had 3 S at 2.48 Å and 1 Se at 2.58 Å. At a charge of 0, with three unpaired electrons and 61% of the atoms' spin on one Ni, it has 3 S at 2.22 Å and 1 Se at 2.37 Å, where In had 3 S at 2.48 Å and 1 Se at 2.58 Å."]}, "run_times": {"this_property": ["Our DFT code, r²SCAN single point, 2 runs (8 atoms): 11 s (48 k-points) and 28 s (200 k-points) on 4 vCPUs (AMD EPYC).", "Our DFT code, r²SCAN single point with band energies (8 atoms, 128 k-points, bands at 194 k-points): 14 s on 16 vCPUs (AMD EPYC).", "Our DFT code, r²SCAN single point with band energies, 2 runs (8 atoms): 16 s (128 k-points, bands at 5 k-points) and 19 s (5×5×5 k-mesh, bands at 4 k-points) on 4 vCPUs (AMD EPYC).", "Our DFT code, HSE06 single point with band energies (8 atoms, 75 k-points, bands at 1 k-point): 1.7 min on 16 vCPUs (AMD EPYC).", "Our DFT code, r²SCAN DFPT Γ-point phonons, permittivity and Born charges with their ground state (8 atoms, 200 k-points, further k-points of its own for the field's response): 1.9 min on 16 vCPUs (AMD EPYC).", "pydefect, finite-size charge corrections, 40 runs: 2 to 4 s each on 4 vCPUs, summing to 2.1 min.", "Its runs, timed or not, include those on the perfect crystal, and the semilocal search for the defect's structures."]}}